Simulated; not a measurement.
{"formula": "CaScO(AsO4)", "space_group": "C2/c", "property": "electric field gradients and quadrupole couplings", "method": {"name": "r²SCAN", "program": "dft", "known_error": "In our tests on 74 crystals, 83 quadrupole couplings of various elements lay typically 10% from the measured ones, and within 25% four times in five, though small ones can be far off."}, "notes": ["The gradients are for atoms at rest. Vzz is the tensor's principal value of largest size. A coupling is the size of eQVzz/h, for the isotope's tabulated quadrupole moment Q (Stone, IAEA, INDC(NDS)-0833, 2021). A site's number counts its element's sites in the structure's order.", "The remaining notes are on the crystal's structure and ground state.", "The gap in r²SCAN is typically 20 to 30% too narrow, by our tests."], "caution": "Some of these results are doubtful; see the notes after them.", "values": {"sites": {"Ca": {"Vzz_1e21_V_per_m2": -5.62, "asymmetry": 0.94, "isotope": "43Ca", "quadrupole_coupling_size_MHz": 5.55, "highest_NQR_line_MHz": 1.08}, "Sc": {"Vzz_1e21_V_per_m2": -11.6, "asymmetry": 0.12, "isotope": "45Sc", "quadrupole_coupling_size_MHz": 61.8, "highest_NQR_line_MHz": 13.2}, "As": {"Vzz_1e21_V_per_m2": 1.84, "asymmetry": 0.81, "Vzz_axis": "at 72° to its shortest bond (to O)", "isotope": "75As", "quadrupole_coupling_size_MHz": 13.8, "highest_NQR_line_MHz": 7.61}, "O1": {"Vzz_1e21_V_per_m2": -1.33, "asymmetry": 0.12, "isotope": "17O", "quadrupole_coupling_size_MHz": 0.824, "highest_NQR_line_MHz": 0.246}, "O2": {"Vzz_1e21_V_per_m2": 12.4, "asymmetry": 0.11, "isotope": "17O", "quadrupole_coupling_size_MHz": 7.69, "highest_NQR_line_MHz": 2.3}, "O3": {"Vzz_1e21_V_per_m2": 12.2, "asymmetry": 0.09, "isotope": "17O", "quadrupole_coupling_size_MHz": 7.54, "highest_NQR_line_MHz": 2.26}}}, "structure": {"cell": {"a": 6.837, "b": 9.097, "c": 7.242, "beta": 112.54}, "sites": [["Ca", "4e", 0, 0.3233, 0.25], ["Sc", "4a", 0, 0, 0], ["As", "4e", 0, 0.6745, 0.25], ["O", "4e", 0, 0.0846, 0.25], ["O", "8f", 0.1122, 0.2187, 0.6254], ["O", "8f", 0.1711, 0.4393, 0.9204]], "relaxed_in": "r²SCAN", "starting_structure": "a calculated one from the Alexandria database"}, "ground_state": {"method": "r²SCAN", "program": "dft", "energy_above_hull_meV_per_atom": 24, "magnetic_order": "none"}, "notes_on_the_results": {"notes": ["By Löwdin's projections, As's p orbital along the axis of Vzz holds 0.67 electrons, and the two across it 0.67 each on average. These counts move charge from anions to cations, so they compare only between sites with like neighbours, and to about 0.03 electron. In our tests an imbalance of under 0.2 electron followed the gradient poorly.", "Where the asymmetry is near 1, Vzz's sign and axis say little."]}, "run_times": {"this_property": ["r²SCAN single point with electric field gradients (16 atoms, 192 k-points): 8 s on 16 vCPUs (AMD EPYC).", "r²SCAN single point (16 atoms, 192 k-points): 10 s on 16 vCPUs (AMD EPYC).", "Together these used 4.8 vCPU-minutes."]}}